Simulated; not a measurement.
{"formula": "Ca3GaAs3", "space_group": "Pnma", "property": "orbital make-up of the electronic states", "method": {"name": "r²SCAN, with Löwdin's projections of the states", "program": "our DFT code", "known_error": "In our tests on 61 crystals, our DFT code and VASP agreed within 0.05 eV on a centre and 1 point on a share nine times in ten, but another choice of orbitals often changes a share by 10 to 60% of itself, and typically moves a centre by 0.1 eV, or by 0.3 for an early metal's d and 0.7 for a metal's p."}, "notes": ["Our DFT code projects the states on free atoms' orbitals, made orthogonal by Löwdin's method, and our own script averages over energy, so counts and shares are approximate.", "A shell's centre is the mean energy of the middle 80% of its filled states, over all its element's atoms, and its marks are the means around their 10% and 90% points. Its count includes its share of the bonds, so a formally empty shell has one too.", "Energies are from the valence-band top, and states are counted down to −17 eV. A shell may have gaps between its marks, so its centre is a mean and needn't be a level. Weight in a distant band can pull a mark far out, and the centre too.", "The shares of the highest filled and the lowest empty state are means over any states that are degenerate with them. Those within 0.3 eV can differ, since a flatter band nearby can outweigh that state.", "The rest of the states lies in shells that aren't named, such as most elements' outer s, or in no orbital, as between the atoms. Most metals' empty p shells aren't projected on, so their neighbours' counts and shares take in part of that weight.", "The empty d shell of Ca is projected on for the shares, and not for the counts.", "The d shell of Ca is wide enough to take in part of the neighbours' states, so its weight in the filled states can be too high."], "structure": {"cell": {"a": 12.216, "b": 4.192, "c": 13.42}, "sites": [["Ca", "4c", 0.0647, 0.25, 0.1084], ["Ca", "4c", 0.2733, 0.25, 0.2847], ["Ca", "4c", 0.3526, 0.25, 0.9991], ["Ga", "4c", 0.0625, 0.25, 0.7025], ["As", "4c", 0.0421, 0.25, 0.3506], ["As", "4c", 0.1057, 0.25, 0.8864], ["As", "4c", 0.2483, 0.25, 0.6225]], "relaxed_in": "r²SCAN", "starting_structure": "a calculated one from the Materials Project"}, "values": {"filled_shells": {"Ga 4s": {"electrons_per_atom": 1.1, "centre_eV": -7.29, "lower_mark_eV": -11.5, "upper_mark_eV": -5.1}, "Ga 4p": {"electrons_per_atom": 2.1, "centre_eV": null, "lower_mark_eV": null, "upper_mark_eV": -2.0}, "As 4s": {"electrons_per_atom": 1.7, "centre_eV": -10.24, "lower_mark_eV": -11.4, "upper_mark_eV": -7.0}, "As 4p": {"electrons_per_atom": 4.5, "centre_eV": -1.98, "lower_mark_eV": -4.2, "upper_mark_eV": -0.8}}, "shares_within_0.3_eV_of_the_valence_band_top_percent": {"As 4p": 85, "Ca 3d": 11, "Ga 4p": 1, "the rest": 2}, "shares_within_0.3_eV_of_the_conduction_band_bottom_percent": {"Ca 3d": 24, "Ga 4s": 22, "Ga 4p": 17, "As 4p": 16, "As 4s": 9, "the rest": 12}, "shares_of_the_highest_filled_state_percent": {"As 4p": 90, "Ca 3d": 8, "the rest": 2}, "shares_of_the_lowest_empty_state_percent": {"Ga 4s": 37, "As 4p": 17, "Ca 3d": 14, "As 4s": 8, "Ga 4p": 8, "the rest": 16}}, "ground_state": {"method": "r²SCAN", "program": "our DFT code", "energy_above_hull_meV_per_atom": 0, "magnetic_order": "none"}, "notes_on_the_results": {"notes": ["Part of Ga 4p lies far down, among the s bands, which pull its lower mark down to −10.5 eV, and can pull its centre too, which comes out at −4.85 eV, so neither is given as a value.", "The remaining notes are on the crystal's structure and ground state.", "At its size, the gap in r²SCAN is typically 20 to 40% too narrow, by our tests, and can be under half the real one."]}, "run_times": {"this_property": ["Our DFT code, r²SCAN single point with density of states, 2 runs (28 atoms, 63 k-points, 325-point k-mesh for the density of states): 77 to 84 s each on 16 vCPUs (AMD EPYC).", "Of these, the runs added for the analysis of the shells (methods run: r²SCAN) used 21 vCPU-minutes.", "Of these, the runs added for the analysis of the band edges (methods run: r²SCAN) used 22 vCPU-minutes.", "A calculation may also rest on runs that weren't added for it."]}}